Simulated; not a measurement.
{"formula": "CsKLiI3", "space_group": "Cmcm", "property": "orbital make-up of the electronic states", "method": {"name": "r²SCAN+rVV10, with Löwdin's projections of the states", "program": "our DFT code", "known_error": "In our tests on 61 crystals, our DFT code and VASP agreed within 0.05 eV on a centre and 1 point on a share nine times in ten, but another choice of orbitals often changes a share by 10 to 60% of itself, and typically moves a centre by 0.1 eV, or by 0.3 for an early metal's d and 0.7 for a metal's p."}, "notes": ["Our DFT code projects the states on free atoms' orbitals, made orthogonal by Löwdin's method, and our own script averages over energy, so counts and shares are approximate.", "A shell's centre is the mean energy of the middle 80% of its filled states, over all its element's atoms, and its marks are the means around their 10% and 90% points. Its count includes its share of the bonds, so a formally empty shell has one too.", "Energies are from the valence-band top, and states are counted down to −17 eV. A shell may have gaps between its marks, so its centre is a mean and needn't be a level. Weight in a distant band can pull a mark far out, and the centre too.", "The shares of the highest filled and the lowest empty state are means over any states that are degenerate with them. Those within 0.3 eV can differ, since a flatter band nearby can outweigh that state.", "The empty d shell of Cs isn't projected on, so the other atoms' shares take in part of that weight.", "These states are calculated without spin–orbit coupling, which would split Cs 5p and I 5p.", "The remaining notes are on the crystal's structure and ground state.", "The gap of a halide in r²SCAN+rVV10 is typically 25 to 35% too narrow, by our tests.", "With spin–orbit coupling a gap in r²SCAN+rVV10 is usually too narrow, so it needn't be nearer the real one than the gap without."], "caution": "Some of these results are doubtful; see the notes after them.", "structure": {"cell": {"a": 4.886, "b": 16.067, "c": 12.97}, "sites": [["Cs", "4c", 0, 0.261, 0.25], ["K", "4a", 0, 0, 0], ["Li", "4c", 0, 0.5446, 0.25], ["I", "4c", 0, 0.9471, 0.25], ["I", "8f", 0, 0.3596, 0.5747]], "relaxed_in": "r²SCAN+rVV10", "starting_structure": "a calculated one from the Alexandria database"}, "values": {"filled_shells": {"Cs 5p": {"electrons_per_atom": 6.0, "centre_eV": -7.08, "lower_mark_eV": -7.2, "upper_mark_eV": -7.0}, "K 3p": {"electrons_per_atom": 6.0, "centre_eV": -12.27, "lower_mark_eV": -12.4, "upper_mark_eV": -12.0}, "I 5p": {"electrons_per_atom": 5.7, "centre_eV": -0.77, "lower_mark_eV": -1.5, "upper_mark_eV": -0.2}}, "shares_within_0.3_eV_of_the_valence_band_top_percent": {"I 5p": 98, "the rest": 2}, "shares_within_0.3_eV_of_the_conduction_band_bottom_percent": {"I 5p": 2, "the rest": 98}, "shares_of_the_highest_filled_state_percent": {"I 5p": 99, "the rest": 1}, "shares_of_the_lowest_empty_state_percent": {"I 5p": 1, "the rest": 99}}, "ground_state": {"method": "r²SCAN+rVV10", "program": "our DFT code", "energy_above_hull_meV_per_atom": 16, "magnetic_order": "none"}, "notes_on_the_results": {"notes": ["The highest energy at which Cs 5p holds most of the states is −7.00 eV, and the next band begins 5.05 eV above that. The highest energy at which K 3p holds most of the states is −12.20 eV, and the next band begins 0.85 eV above that.", "The rest of the states lies in shells that aren't named, such as most elements' outer s, or in no orbital, as between the atoms. At the conduction-band bottom it is so large that the named shells are a poor description. Most metals' empty p shells aren't projected on, so their neighbours' counts and shares take in part of that weight."]}, "run_times": {"this_property": ["Our DFT code, r²SCAN+rVV10 single point with density of states (12 atoms, 108 k-points, 720-point k-mesh for the density of states): 72 s on 16 vCPUs (Intel Xeon)."]}}